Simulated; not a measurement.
{"material": "Al0.83Sc0.17N with Ga on 33.3% of the cation sites, stress-free", "series": ["Wurtzites with 16 Ga on cation sites, in a cell of 48 formula units, stress-free: the host changes", "Al0.83Sc0.17N with n Ga on cation sites, in a cell of 48 formula units, stress-free: the number n changes"], "method": "Plane-wave PAW DFT in our DFT code, with static nuclei, in a neutral periodic cell of 48 formula units, Al24Ga16Sc8N48. Structures were searched with the learned potential PET-MAD, which also proposed the steps, and relaxed on r²SCAN+rVV10's forces at the k-point (¼, ¼, ¼). Values in r²SCAN, PBEsol and LDA are each relaxed again in that functional, on its own lattice, and HSE06's are single points on the r²SCAN+rVV10 structures. Energies, gaps and charges are taken on four k-points that include Γ, after a search for lower electronic states, which also tries spin in the main method, and in the others if the gap is narrow. A gap is between the last filled and the first empty level there, a defect's included. The smooth cutoff is centred at 570 eV, or 510 eV in HSE06. The cell's size and c/a are free, and it keeps its hexagonal or cubic shape. The cations are in one fixed quasi-random arrangement. Coordinations are Hoppe's effective ones, with their weighted bond lengths. The layered structure is the wurtzite's own cell, relaxed with each column's mean buckling held at zero, so it needn't be a minimum. Rock salt and zinc blende have a quasi-random arrangement of their own. Two cells' levels are lined up by the mean electrostatic potential at their N atoms. There is no vibrational, surface or interface energy.", "known_errors": ["The checks against measurements give mean differences, for r²SCAN+rVV10 unless another method is named. Our marks were set beforehand. A value's is in brackets, and changes between compositions or stresses have to be within 50% of their size, with 80% going the right way.", "The lattice constant a, against AlScN and GaScN films: 0.8% off on 13 values (mark 1%); the changes are 31% off; 9 of 9 go the right way. This met our marks.", "The ratio c/a, against AlScN, AlBN, GaScN and ZnMgO films: 0.9% off on 20 values (mark 1.5%); the changes are 33% off; 12 of 12 go the right way. This met our marks.", "The HSE06 gap, against AlScN, AlBN, AlYN and ZnMgO films: 12% off on 13 values (mark 10%); the changes are 39% off; 7 of 8 go the right way. This missed our marks.", "The dopant's share past which rock salt is lower than wurtzite, against where it first appears in films: 33% off on 4 values (mark 25%). This missed our marks. It's 49% against 35 to 40% in AlScN, 37% against 58% in ZnMgO, and 19% against 30% in AlCrN.", "Other dopants weren't checked, nor the effects of vacancies or strain.", "VASP's r²SCAN+rVV10 differs by 1% on 7 energies (of 339 meV per formula unit on average).", "In undoped crystals, on 33 energies (of 350 meV per formula unit on average), the differences from the RPA are 3% for r²SCAN+rVV10, 5% for r²SCAN, 9% for PBEsol, 6% for LDA and 4% for HSE06.", "A doped cell's stress-free phases are searched twice, the second time harder. So a lower form may remain.", "Another quasi-random arrangement of the dopants changed 36 energies between phases by 5% on average, and 27 meV per formula unit at most."], "energy_over_the_wurtzite_phase_meV_per_formula_unit": {"layered hexagonal (held flat)": {"r²SCAN+rVV10": 249.2, "r²SCAN": 260.0, "PBEsol": 216.1, "LDA": 216.0, "HSE06": 250.3, "methods_agree_on_the_sign": "yes"}, "rock salt": {"r²SCAN+rVV10": 386.7, "r²SCAN": 435.5, "PBEsol": 320.2, "LDA": 311.2, "HSE06": 409.5, "methods_agree_on_the_sign": "yes"}, "zinc blende": {"r²SCAN+rVV10": 57.1, "r²SCAN": 57.1, "PBEsol": 51.8, "LDA": 52.3, "HSE06": 61.9, "methods_agree_on_the_sign": "yes"}}, "lowest_of_these": {"r²SCAN+rVV10": "wurtzite", "r²SCAN": "wurtzite", "PBEsol": "wurtzite", "LDA": "wurtzite", "HSE06": "wurtzite"}, "changes": {"from": "AlN with Sc on 16.7% of the cation sites, stress-free", "the layered hexagonal (held flat) phase's energy over the wurtzite phase's, in meV per formula unit": {"r²SCAN+rVV10": 106.5, "r²SCAN": 106.7, "PBEsol": 110.8, "LDA": 118.0, "HSE06": 109.7, "methods_agree_on_the_sign": "yes"}, "the rock salt phase's energy over the wurtzite phase's, in meV per formula unit": {"r²SCAN+rVV10": 180.3, "r²SCAN": 185.4, "PBEsol": 201.8, "LDA": 211.6, "HSE06": 205.2, "methods_agree_on_the_sign": "yes"}, "the zinc blende phase's energy over the wurtzite phase's, in meV per formula unit": {"r²SCAN+rVV10": -19.0, "r²SCAN": -18.7, "PBEsol": -18.9, "LDA": -20.3, "HSE06": -18.4, "methods_agree_on_the_sign": "yes"}, "the wurtzite phase's gap, in eV": {"r²SCAN+rVV10": -0.51, "r²SCAN": -0.52, "PBEsol": -0.56, "LDA": -0.31, "HSE06": -0.61, "methods_agree_on_the_sign": "yes"}, "the wurtzite phase's last filled and first empty levels, in eV": {"HSE06": [0.4, -0.21]}}, "phases": {"wurtzite": {"search": "PET-MAD relaxed 51 starts, of which 51 kept this phase, and r²SCAN+rVV10 refined 2.", "r²SCAN+rVV10": {"a_A": 3.198, "c_A": 5.091, "c_over_a": 1.592, "mean_u": 0.3833, "least_and_most_buckling_of_a_column_A": [0.4, 0.67], "volume_per_cation_site_A3": 22.55, "by_element": {"Al": {"coordination": 4.0, "bond_A": 1.898, "bader_charge_e": 2.5}, "Ga": {"coordination": 4.0, "bond_A": 1.953, "bader_charge_e": 1.65}, "Sc": {"coordination": 4.0, "bond_A": 2.067, "bader_charge_e": 1.89}, "N": {"coordination": 3.9, "bond_A": 1.934, "bader_charge_e": -2.11}}}, "r²SCAN": {"a_A": 3.203, "c_A": 5.101}, "PBEsol": {"a_A": 3.203, "c_A": 5.095}, "LDA": {"a_A": 3.177, "c_A": 5.051}, "gap_eV": {"r²SCAN+rVV10": 3.75, "r²SCAN": 3.76, "PBEsol": 3.18, "LDA": 3.42, "HSE06": 4.55}}, "layered hexagonal (held flat)": {"r²SCAN+rVV10": {"a_A": 3.368, "c_A": 4.363, "c_over_a": 1.295, "mean_u": 0.5, "least_and_most_buckling_of_a_column_A": [0.0, 0.0], "volume_per_cation_site_A3": 21.43, "by_element": {"Al": {"coordination": 4.4, "bond_A": 1.958, "bader_charge_e": 2.51}, "Ga": {"coordination": 4.3, "bond_A": 1.992, "bader_charge_e": 1.71}, "Sc": {"coordination": 4.8, "bond_A": 2.103, "bader_charge_e": 1.89}, "N": {"coordination": 4.4, "bond_A": 1.989, "bader_charge_e": -2.14}}}, "r²SCAN": {"a_A": 3.371, "c_A": 4.377}, "PBEsol": {"a_A": 3.376, "c_A": 4.361}, "LDA": {"a_A": 3.349, "c_A": 4.317}, "gap_eV": {"r²SCAN+rVV10": 2.71, "r²SCAN": 2.72, "PBEsol": 2.26, "LDA": 2.26, "HSE06": 3.54}, "last_filled_and_first_empty_levels'_shifts_from_the_wurtzite_phase_eV": {"HSE06": [1.11, 0.1]}}, "rock salt": {"search": "PET-MAD relaxed 51 starts, of which 51 kept this phase, and r²SCAN+rVV10 refined 2.", "r²SCAN+rVV10": {"a_A": 4.183, "volume_per_cation_site_A3": 18.3, "by_element": {"Ga": {"coordination": 5.9, "bond_A": 2.101, "bader_charge_e": 1.74}, "Sc": {"coordination": 5.9, "bond_A": 2.162, "bader_charge_e": 1.91}, "Al": {"coordination": 5.9, "bond_A": 2.054, "bader_charge_e": 2.53}, "N": {"coordination": 5.9, "bond_A": 2.084, "bader_charge_e": -2.16}}}, "r²SCAN": {"a_A": 4.19}, "PBEsol": {"a_A": 4.188}, "LDA": {"a_A": 4.152}, "gap_eV": {"r²SCAN+rVV10": 2.85, "r²SCAN": 2.86, "PBEsol": 2.33, "LDA": 2.35, "HSE06": 3.7}, "last_filled_and_first_empty_levels'_shifts_from_the_wurtzite_phase_eV": {"HSE06": [0.76, -0.09]}}, "zinc blende": {"search": "PET-MAD relaxed 51 starts, of which 51 kept this phase, and r²SCAN+rVV10 refined 2.", "r²SCAN+rVV10": {"a_A": 4.489, "volume_per_cation_site_A3": 22.62, "by_element": {"Ga": {"coordination": 4.0, "bond_A": 1.954, "bader_charge_e": 1.62}, "Sc": {"coordination": 4.0, "bond_A": 2.062, "bader_charge_e": 1.87}, "Al": {"coordination": 4.0, "bond_A": 1.901, "bader_charge_e": 2.49}, "N": {"coordination": 3.9, "bond_A": 1.937, "bader_charge_e": -2.1}}}, "r²SCAN": {"a_A": 4.496}, "PBEsol": {"a_A": 4.495}, "LDA": {"a_A": 4.457}, "gap_eV": {"r²SCAN+rVV10": 3.59, "r²SCAN": 3.62, "PBEsol": 3.08, "LDA": 3.1, "HSE06": 4.33}, "last_filled_and_first_empty_levels'_shifts_from_the_wurtzite_phase_eV": {"HSE06": [-0.15, -0.37]}}}, "r²SCAN+rVV10_structure_of_the_wurtzite_phase": {"cell_A": [[9.595, 0.0, 0.0], [0.0, 11.08, 0.0], [0.0, 0.0, 10.181]], "fractional_positions": {"Al": "0.0033 0.9986 0.9991; 0.0002 0.1627 0.2502; 0.1635 0.4107 0.2488; 0.9975 0.9990 0.5013; 0.9997 0.1642 0.7501; 0.0061 0.5035 0.9999; 0.1628 0.7541 0.0011; 0.1606 0.9218 0.2480; 0.9977 0.4996 0.5022; 0.1606 0.7553 0.5000; 0.1619 0.9208 0.7523; 0.3292 0.9987 0.0002; 0.4976 0.2508 0.0051; 0.3307 0.1699 0.2459; 0.5014 0.4071 0.2508; 0.3313 0.1609 0.7542; 0.3310 0.4954 0.0101; 0.4969 0.7522 0.9989; 0.5043 0.7520 0.5040; 0.4972 0.9180 0.7513; 0.6668 0.1640 0.2513; 0.8409 0.7507 0.9977; 0.6723 0.5007 0.5034; 0.8399 0.9167 0.7505", "Ga": "0.1652 0.2475 0.0009; 0.1614 0.2488 0.5001; 0.1641 0.4114 0.7531; 0.0038 0.6702 0.2507; 0.9999 0.6680 0.7508; 0.5024 0.2470 0.4979; 0.5000 0.9235 0.2508; 0.8357 0.2495 0.0011; 0.6716 0.9985 0.5047; 0.8347 0.2501 0.5009; 0.6680 0.1657 0.7506; 0.8380 0.4176 0.7528; 0.6640 0.5003 0.0004; 0.8379 0.9205 0.2503; 0.8345 0.7490 0.5030; 0.6707 0.6713 0.7524", "Sc": "0.3309 0.0006 0.4946; 0.5016 0.4107 0.7486; 0.3295 0.6707 0.2398; 0.3304 0.4983 0.4863; 0.3291 0.6695 0.7499; 0.6675 0.9990 0.9917; 0.8374 0.4144 0.2459; 0.6680 0.6707 0.2462", "N": "0.0034 0.0047 0.1854; 0.1620 0.2474 0.1930; 0.9979 0.1599 0.4379; 0.1475 0.4119 0.4337; 0.9992 0.0025 0.6892; 0.1660 0.2424 0.6947; 0.9997 0.1614 0.9365; 0.1671 0.4174 0.9454; 0.0155 0.5053 0.1838; 0.1572 0.7645 0.1847; 0.0033 0.6631 0.4439; 0.1508 0.9140 0.4339; 0.0030 0.5004 0.6890; 0.1557 0.7625 0.6862; 0.0033 0.6660 0.9427; 0.1660 0.9176 0.9401; 0.3266 0.0048 0.1920; 0.5009 0.2441 0.1919; 0.3313 0.1776 0.4305; 0.5173 0.4133 0.4390; 0.3297 0.9980 0.6997; 0.4945 0.2331 0.6880; 0.3368 0.1642 0.9426; 0.4924 0.4148 0.9522; 0.3331 0.4831 0.2005; 0.4999 0.7636 0.1812; 0.3322 0.6831 0.4491; 0.5109 0.9115 0.4422; 0.3253 0.4949 0.6877; 0.5078 0.7583 0.6897; 0.3299 0.6630 0.9622; 0.4850 0.9115 0.9365; 0.6683 0.0038 0.1949; 0.8342 0.2356 0.1925; 0.6693 0.1639 0.4387; 0.8345 0.4204 0.4499; 0.6696 0.9949 0.7022; 0.8379 0.2485 0.6937; 0.6620 0.1801 0.9407; 0.8402 0.4208 0.9478; 0.6549 0.4935 0.1896; 0.8446 0.7565 0.1828; 0.6640 0.6642 0.4507; 0.8377 0.9165 0.4434; 0.6764 0.5052 0.6900; 0.8361 0.7550 0.6939; 0.6677 0.6728 0.9476; 0.8492 0.9109 0.9356"}}, "run_times": ["one phase's search with PET-MAD, and its r²SCAN+rVV10 relaxations in our DFT code, 6 runs (96 atoms): 118 to 213 s each on 8 vCPUs (AMD EPYC).", "one route's r²SCAN+rVV10 relaxations and elastic bands in our DFT code, with starts and steps from PET-MAD (96 atoms): 732 s on 8 vCPUs (AMD EPYC).", "r²SCAN+rVV10 single points in our DFT code, with a search for lower electronic states and Bader charges (96 atoms): 435 s on 16 vCPUs (AMD EPYC).", "the phases, bands and saddle relaxed again in r²SCAN, in our DFT code, with steps from PET-MAD (96 atoms): 506 s on 8 vCPUs (AMD EPYC).", "r²SCAN single points in our DFT code, with a search for lower electronic states (96 atoms): 337 s on 16 vCPUs (Intel Xeon).", "the phases, bands and saddle relaxed again in PBEsol, in our DFT code, with steps from PET-MAD (96 atoms): 516 s on 8 vCPUs (AMD EPYC).", "PBEsol single points in our DFT code, with a search for lower electronic states (96 atoms): 57 s on 16 vCPUs (AMD EPYC).", "the phases, bands and saddle relaxed again in LDA, in our DFT code, with steps from PET-MAD (96 atoms): 426 s on 8 vCPUs (AMD EPYC).", "LDA single points in our DFT code, with a search for lower electronic states (96 atoms): 54 s on 16 vCPUs (AMD EPYC).", "HSE06 single points in our DFT code, with a search for lower electronic states (96 atoms): 54 s on one H200."]}